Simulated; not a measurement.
{"formula": "BaBi2Ga2O7", "space_group": "C2", "property": "electric field gradients and quadrupole couplings", "method": {"name": "r²SCAN", "program": "dft", "known_error": "In our tests on 74 crystals, 83 quadrupole couplings of various elements lay typically 10% from the measured ones, and within 25% four times in five, though small ones can be far off."}, "notes": ["The gradients are for atoms at rest. Vzz is the tensor's principal value of largest size. A coupling is the size of eQVzz/h, for the isotope's tabulated quadrupole moment Q (Stone, IAEA, INDC(NDS)-0833, 2021, and for Bi arXiv:2503.19488). A site's number counts its element's sites in the structure's order. The gradients are calculated with harder PAW data than usual, which can change the gradients at elements other than Bi by about a tenth.", "Spin–orbit coupling is left out, which can move the gradients at and beside Bi. In our tests it moved some heavy elements' by next to nothing, and Bi's in Bi₂Se₃ by over half.", "The remaining notes are on the crystal's structure and ground state.", "With spin–orbit coupling a gap in r²SCAN is usually too narrow, so it needn't be nearer the real one than the gap without."], "caution": "Some of these results are doubtful; see the notes after them.", "values": {"sites": {"Ba": {"Vzz_1e21_V_per_m2": -6.45, "asymmetry": 0.08, "isotope": "137Ba", "quadrupole_coupling_size_MHz": 36.8, "highest_NQR_line_MHz": 18.4}, "Bi": {"Vzz_1e21_V_per_m2": -49.7, "asymmetry": 0.15, "Vzz_axis": "at 43° to its shortest bond (to O)", "isotope": "209Bi", "quadrupole_coupling_size_MHz": 507, "highest_NQR_line_MHz": 84.4}, "Ga": {"Vzz_1e21_V_per_m2": 3.77, "asymmetry": 0.48, "isotope": "69Ga", "quadrupole_coupling_size_MHz": 15.6, "highest_NQR_line_MHz": 8.09}, "O1": {"Vzz_1e21_V_per_m2": 6.52, "asymmetry": 0.63, "isotope": "17O", "quadrupole_coupling_size_MHz": 4.03, "highest_NQR_line_MHz": 1.13}, "O2": {"Vzz_1e21_V_per_m2": 7.82, "asymmetry": 0.73, "isotope": "17O", "quadrupole_coupling_size_MHz": 4.84, "highest_NQR_line_MHz": 1.34}, "O3": {"Vzz_1e21_V_per_m2": 6.62, "asymmetry": 0.98, "isotope": "17O", "quadrupole_coupling_size_MHz": 4.1, "highest_NQR_line_MHz": 1.09}, "O4": {"Vzz_1e21_V_per_m2": 6.92, "asymmetry": 0.88, "isotope": "17O", "quadrupole_coupling_size_MHz": 4.28, "highest_NQR_line_MHz": 1.16}}}, "structure": {"cell": {"a": 9.858, "b": 5.453, "c": 8.574, "beta": 111.51}, "sites": [["Ba", "2a", 0, 0, 0], ["Bi", "4c", 0.2115, 0.9691, 0.6447], ["Ga", "4c", 0.0586, 0.5046, 0.719], ["O", "2b", 0, 0.6159, 0.5], ["O", "4c", 0.0827, 0.1714, 0.7436], ["O", "4c", 0.0816, 0.5966, 0.198], ["O", "4c", 0.2275, 0.6848, 0.8127]], "relaxed_in": "r²SCAN", "starting_structure": "a calculated one from the Alexandria database"}, "ground_state": {"method": "r²SCAN", "program": "dft", "energy_above_hull_meV_per_atom": 41, "magnetic_order": "none"}, "notes_on_the_results": {"notes": ["Among the atoms of Bi, Vzz lies along 2 different directions.", "By Löwdin's projections, Bi's p orbital along the axis of Vzz holds 0.74 electrons, and the two across it 0.53 each on average. These counts move charge from anions to cations, so they compare only between sites with like neighbours, and to about 0.03 electron. In our tests such counts followed large changes of a gradient, but not always those of about 10%.", "Where the asymmetry is near 1, Vzz's sign and axis say little.", "The remaining notes are on the crystal's structure and ground state.", "Without spin–orbit coupling, a wide gap in r²SCAN of an oxide of Bi is typically within about 10% of the measured edge of absorption."]}, "run_times": {"this_property": ["r²SCAN single point with electric field gradients (12 atoms, 192 k-points, 800 eV cutoff): 70 s on 4 vCPUs (AMD EPYC).", "r²SCAN single point (12 atoms, 192 k-points): 32 s on 4 vCPUs (AMD EPYC).", "Together these used 6.8 vCPU-minutes."]}}